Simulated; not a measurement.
{"series": "Capture at the (0/-1) level of defects on a site of Ti in rutile TiO₂", "what_changes": "the atom that is put in", "about": "These values are gathered from the members' own records, and the series may have further members that aren't given here. A pair of members is compared in the methods that have both. The methods disagree on it if two put it in opposite orders, each by more than any stated margin, and it's otherwise too close to tell if one is within that margin. Signs are counted likewise. A percentage is null where the mean size is within the margin. Agreement between methods doesn't show that they're right.", "quantities": [{"quantity": "the level above the valence band, in eV", "methods_and_checks": ["DFT, in supercells of 120 to 224 sites, with the screened hybrid HSE06, r²SCAN with 1/ε∞ of exact exchange (DD-r²SCAN), the middle-range hybrid HISS and plain r²SCAN. Each has its own band edges and its own curves, along the line between the two charges' minima. A small v is a vacancy. HSE06's levels passed their lab check, missing 55 measured ones, mostly in Si, Ge and GaN, by 0.13 eV on average (10% of the gap), while HISS's and r²SCAN's failed it. HSE06's differences within a host missed by 0.14 eV, nearly their own mean size, its only three in oxides were about 0.4 eV too shallow, and no gate oxide or silicon nitride was checked."], "members": [{"member": "v_Ti", "note": "-1 is never the stable charge. Its own record has further notes.", "DD-r²SCAN": 1.43, "HISS": 1.85}, {"member": "Al_Ti", "note": "Its own record has further notes.", "HSE06": 0.35, "DD-r²SCAN": 0.42, "HISS": 0.88}, {"member": "V_Ti", "note": "Its own record has further notes.", "HSE06": 2.18, "DD-r²SCAN": 2.18, "HISS": 2.29, "r²SCAN": 1.74}, {"member": "Cr_Ti", "note": "Its own record has further notes.", "DD-r²SCAN": 0.99, "r²SCAN": 0.69}, {"member": "Mn_Ti", "note": "Its own record has further notes.", "HSE06": 1.59, "DD-r²SCAN": 1.74, "HISS": 1.75, "r²SCAN": 1.4}, {"member": "Fe_Ti", "note": "Its own record has further notes.", "HSE06": 0.62, "DD-r²SCAN": 0.71, "HISS": 0.71, "r²SCAN": 0.59}, {"member": "Ni_Ti", "note": "Its own record has further notes. The search for starts, in HSE06 or r²SCAN, met a state well under its own lowest Ni_Ti(0), at this charge or another, in which the host had rearranged further or another defect had formed. That state wasn't taken as a start.", "HSE06": 0.44, "DD-r²SCAN": 0.54, "HISS": 0.59, "r²SCAN": 0.3}, {"member": "Cu_Ti", "note": "Its own record has further notes. The search for starts, in HSE06 or r²SCAN, met a state well under its own lowest Cu_Ti(0), at this charge or another, in which the host had rearranged further or another defect had formed. That state wasn't taken as a start.", "HSE06": 0.41, "DD-r²SCAN": 0.48, "HISS": 0.93}, {"member": "Ga_Ti", "note": "Its own record has further notes."}, {"member": "Y_Ti", "note": "Its own record has further notes.", "HSE06": 0.29, "HISS": 0.8}, {"member": "Mo_Ti", "note": "Its own record has further notes.", "HSE06": 2.77, "DD-r²SCAN": 2.74, "HISS": 3.24, "r²SCAN": 2.01}, {"member": "Tc_Ti", "note": "Its own record has further notes. It's outside the gap in r²SCAN.", "HSE06": 2.95, "DD-r²SCAN": 3.06, "HISS": 3.53, "r²SCAN": 2.22}, {"member": "Ru_Ti", "note": "Its own record has further notes.", "HSE06": 2.16, "DD-r²SCAN": 2.25, "HISS": 2.57, "r²SCAN": 1.56}, {"member": "Rh_Ti", "note": "Its own record has further notes.", "DD-r²SCAN": 1.29, "HISS": 1.53}, {"member": "Pd_Ti", "note": "Its own record has further notes.", "HSE06": 1.86, "DD-r²SCAN": 1.87, "HISS": 2.21, "r²SCAN": 1.28}, {"member": "Re_Ti", "note": "Its own record has further notes.", "HSE06": 3.12, "DD-r²SCAN": 3.15, "HISS": 3.4}, {"member": "Os_Ti", "note": "Its own record has further notes.", "HSE06": 2.76, "DD-r²SCAN": 2.81, "HISS": 3.37, "r²SCAN": 1.98}, {"member": "Ir_Ti", "note": "Its own record has further notes.", "HSE06": 1.88, "DD-r²SCAN": 1.94, "HISS": 2.4, "r²SCAN": 1.23}, {"member": "Pt_Ti", "note": "Its own record has further notes.", "HSE06": 2.88, "DD-r²SCAN": 2.85, "HISS": 3.47, "r²SCAN": 1.99}]}, {"quantity": "the mean of the two charges' relaxation energies, in eV", "methods_and_checks": ["DFT, in supercells of 120 to 224 sites, with the screened hybrid HSE06, r²SCAN with 1/ε∞ of exact exchange (DD-r²SCAN), the middle-range hybrid HISS and plain r²SCAN. Each has its own band edges and its own curves, along the line between the two charges' minima. A small v is a vacancy. These missed their lab check: 20 in HSE06, mostly in GaN, were too large by 0.17 eV on average (53% of their mean), as an offset and not a factor, though changes within a host were good to 28%."], "members": [{"member": "v_Ti", "note": "-1 is never the stable charge. Its own record has further notes. HSE06's, DD-r²SCAN's and r²SCAN's rest on an extended curve.", "HSE06": 1.66, "DD-r²SCAN": 1.59, "HISS": 1.85, "r²SCAN": 1.3}, {"member": "Al_Ti", "note": "Its own record has further notes. HSE06's, DD-r²SCAN's and HISS's rest on an extended curve.", "HSE06": 1.36, "HISS": 1.61}, {"member": "V_Ti", "note": "Its own record has further notes. r²SCAN's rests on an extended curve.", "DD-r²SCAN": 1.06, "HISS": 1.26, "r²SCAN": 0.76}, {"member": "Cr_Ti", "note": "Its own record has further notes.", "HSE06": 1.03, "DD-r²SCAN": 0.98, "HISS": 1.14, "r²SCAN": 0.78}, {"member": "Mn_Ti", "note": "Its own record has further notes.", "DD-r²SCAN": 1.06, "HISS": 1.26}, {"member": "Fe_Ti", "note": "Its own record has further notes. HSE06's and DD-r²SCAN's rest on an extended curve.", "DD-r²SCAN": 1.16, "HISS": 1.28}, {"member": "Ni_Ti", "note": "Its own record has further notes.", "r²SCAN": 0.83}, {"member": "Cu_Ti", "note": "Its own record has further notes. HSE06's, DD-r²SCAN's and HISS's rest on an extended curve.", "HSE06": 1.16, "DD-r²SCAN": 1.16, "HISS": 1.34}, {"member": "Ga_Ti", "note": "Its own record has further notes. HSE06's, DD-r²SCAN's and HISS's rest on an extended curve.", "DD-r²SCAN": 1.28, "HISS": 1.57}, {"member": "Y_Ti", "note": "Its own record has further notes. HSE06's, DD-r²SCAN's and HISS's rest on an extended curve.", "HSE06": 1.29, "DD-r²SCAN": 1.25, "HISS": 1.54}, {"member": "Mo_Ti", "note": "Its own record has further notes.", "HSE06": 0.71, "DD-r²SCAN": 0.68, "HISS": 0.88, "r²SCAN": 0.49}, {"member": "Tc_Ti", "note": "Its own record has further notes. HSE06's, DD-r²SCAN's and r²SCAN's rest on an extended curve.", "HSE06": 0.87, "DD-r²SCAN": 0.83}, {"member": "Ru_Ti", "note": "Its own record has further notes.", "DD-r²SCAN": 0.69, "HISS": 0.82}, {"member": "Rh_Ti", "note": "Its own record has further notes.", "HSE06": 0.69, "HISS": 0.78}, {"member": "Pd_Ti", "note": "Its own record has further notes.", "HSE06": 0.98, "DD-r²SCAN": 0.93, "HISS": 1.14}, {"member": "Re_Ti", "note": "Its own record has further notes. HSE06's, DD-r²SCAN's and HISS's rest on an extended curve.", "HSE06": 0.83, "DD-r²SCAN": 0.71, "HISS": 1.07}, {"member": "Os_Ti", "note": "Its own record has further notes. r²SCAN's rests on an extended curve.", "HISS": 0.76, "r²SCAN": 0.45}, {"member": "Ir_Ti", "note": "Its own record has further notes.", "HISS": 0.76, "r²SCAN": 0.53}, {"member": "Pt_Ti", "note": "Its own record has further notes. HSE06's, DD-r²SCAN's, HISS's and r²SCAN's rest on an extended curve.", "HSE06": 0.71, "r²SCAN": 0.44}]}, {"quantity": "the classical barrier to capturing an electron, in eV, where the level is in the gap and the curves give one under 2.5", "methods_and_checks": ["DFT, in supercells of 120 to 224 sites, with the screened hybrid HSE06, r²SCAN with 1/ε∞ of exact exchange (DD-r²SCAN), the middle-range hybrid HISS and plain r²SCAN. Each has its own band edges and its own curves, along the line between the two charges' minima. A small v is a vacancy. These missed their lab check: half of 16 in HSE06 were 0.12 to 2.3 eV where the measured activation energy is under 0.09, so a high one doesn't show that the real capture is slow."], "members": [{"member": "v_Ti", "note": "-1 is never the stable charge. Its own record has further notes. HSE06's, DD-r²SCAN's and r²SCAN's rest on an extended curve.", "HSE06": 0.03, "DD-r²SCAN": 0.05, "HISS": 0.05, "r²SCAN": 0.01}, {"member": "Al_Ti", "note": "Its own record has further notes."}, {"member": "V_Ti", "note": "Its own record has further notes. DD-r²SCAN's and r²SCAN's rest on an extended curve.", "HSE06": 0.0, "DD-r²SCAN": 0.01, "HISS": 0.04, "r²SCAN": 0.03}, {"member": "Cr_Ti", "note": "Its own record has further notes."}, {"member": "Mn_Ti", "note": "Its own record has further notes. DD-r²SCAN's, HISS's and r²SCAN's rest on an extended curve.", "r²SCAN": 0.01}, {"member": "Fe_Ti", "note": "Its own record has further notes. DD-r²SCAN's and r²SCAN's rest on an extended curve.", "r²SCAN": 0.05}, {"member": "Ni_Ti", "note": "Its own record has further notes. HSE06's, DD-r²SCAN's, HISS's and r²SCAN's rest on an extended curve."}, {"member": "Cu_Ti", "note": "Its own record has further notes. HSE06's, DD-r²SCAN's and HISS's rest on an extended curve."}, {"member": "Ga_Ti", "note": "Its own record has further notes."}, {"member": "Y_Ti", "note": "Its own record has further notes."}, {"member": "Mo_Ti", "note": "Its own record has further notes. DD-r²SCAN's and HISS's rest on an extended curve.", "HSE06": 0.0, "DD-r²SCAN": 0.0, "HISS": 0.0, "r²SCAN": 0.04}, {"member": "Tc_Ti", "note": "Its own record has further notes. HSE06's and DD-r²SCAN's rest on an extended curve.", "HSE06": 0.04, "DD-r²SCAN": 0.05, "HISS": 0.03}, {"member": "Ru_Ti", "note": "Its own record has further notes. DD-r²SCAN's and r²SCAN's rest on an extended curve.", "r²SCAN": 0.01}, {"member": "Rh_Ti", "note": "Its own record has further notes."}, {"member": "Pd_Ti", "note": "Its own record has further notes. HSE06's, DD-r²SCAN's and r²SCAN's rest on an extended curve.", "r²SCAN": 0.03}, {"member": "Re_Ti", "note": "Its own record has further notes. HSE06's, DD-r²SCAN's and HISS's rest on an extended curve.", "HSE06": 0.08, "DD-r²SCAN": 0.04, "HISS": 0.02}, {"member": "Os_Ti", "note": "Its own record has further notes. HSE06's, DD-r²SCAN's, HISS's and r²SCAN's rest on an extended curve.", "HSE06": 0.0, "DD-r²SCAN": 0.0, "HISS": 0.0, "r²SCAN": 0.02}, {"member": "Ir_Ti", "note": "Its own record has further notes."}, {"member": "Pt_Ti", "note": "Its own record has further notes. HSE06's, DD-r²SCAN's, HISS's and r²SCAN's rest on an extended curve.", "HSE06": 0.0, "DD-r²SCAN": 0.0, "HISS": 0.0, "r²SCAN": 0.02}]}, {"quantity": "the classical barrier to capturing a hole, in eV, where the level is in the gap and the curves give one under 2.5", "methods_and_checks": ["DFT, in supercells of 120 to 224 sites, with the screened hybrid HSE06, r²SCAN with 1/ε∞ of exact exchange (DD-r²SCAN), the middle-range hybrid HISS and plain r²SCAN. Each has its own band edges and its own curves, along the line between the two charges' minima. A small v is a vacancy. These missed their lab check: half of 16 in HSE06 were 0.12 to 2.3 eV where the measured activation energy is under 0.09, so a high one doesn't show that the real capture is slow."], "members": [{"member": "v_Ti", "note": "-1 is never the stable charge. Its own record has further notes. HSE06's, DD-r²SCAN's and r²SCAN's rest on an extended curve.", "HSE06": 0.01, "DD-r²SCAN": 0.0, "HISS": 0.0}, {"member": "Al_Ti", "note": "Its own record has further notes. HSE06's, DD-r²SCAN's and HISS's rest on an extended curve.", "HISS": 0.09}, {"member": "V_Ti", "note": "Its own record has further notes."}, {"member": "Cr_Ti", "note": "Its own record has further notes. DD-r²SCAN's rests on an extended curve.", "HSE06": 0.0, "DD-r²SCAN": 0.01, "HISS": 0.0, "r²SCAN": 0.0}, {"member": "Mn_Ti", "note": "Its own record has further notes.", "HSE06": 0.06, "HISS": 0.06}, {"member": "Fe_Ti", "note": "Its own record has further notes. HSE06's, DD-r²SCAN's and r²SCAN's rest on an extended curve.", "HSE06": 0.06, "DD-r²SCAN": 0.03, "HISS": 0.05, "r²SCAN": 0.04}, {"member": "Ni_Ti", "note": "Its own record has further notes.", "HSE06": 0.09, "DD-r²SCAN": 0.06, "HISS": 0.07, "r²SCAN": 0.09}, {"member": "Cu_Ti", "note": "Its own record has further notes. HSE06's, DD-r²SCAN's and HISS's rest on an extended curve.", "HISS": 0.05}, {"member": "Ga_Ti", "note": "Its own record has further notes. HSE06's, DD-r²SCAN's and HISS's rest on an extended curve.", "HISS": 0.09}, {"member": "Y_Ti", "note": "Its own record has further notes. HSE06's, DD-r²SCAN's and HISS's rest on an extended curve.", "HISS": 0.09}, {"member": "Mo_Ti", "note": "Its own record has further notes. HSE06's, DD-r²SCAN's, HISS's and r²SCAN's rest on an extended curve."}, {"member": "Tc_Ti", "note": "Its own record has further notes."}, {"member": "Ru_Ti", "note": "Its own record has further notes."}, {"member": "Rh_Ti", "note": "Its own record has further notes. r²SCAN's rests on an extended curve.", "r²SCAN": 0.01}, {"member": "Pd_Ti", "note": "Its own record has further notes.", "r²SCAN": 0.08}, {"member": "Re_Ti", "note": "Its own record has further notes. HSE06's, DD-r²SCAN's and HISS's rest on an extended curve."}, {"member": "Os_Ti", "note": "Its own record has further notes."}, {"member": "Ir_Ti", "note": "Its own record has further notes."}, {"member": "Pt_Ti", "note": "Its own record has further notes."}]}]}